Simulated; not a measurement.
{"formula": "NiC4O4·4H2O", "space_group": "C2/c", "property": "electronic permittivity and Born charges", "method": {"name": "HSE06 perturbation theory, with the ions held, on the structure from r²SCAN+U+rVV10 (U = 2.4 eV on Ni), in its magnetic order", "program": "dft", "known_error": "In our tests of HSE06 on 15 magnetic insulators, beside four in which it gave no value or didn't finish, the electronic permittivity was typically 6% from the measured one, and no crystal's mean error was much over 10%, except in two compounds of Eu, whose values were 20 and 51% too high, but no tested crystal was molecular or hydrogen-bonded or was made of layers or chains."}, "notes": ["The indices and the reflectance, at normal incidence, hold well below the gap and above the vibrations, and the polarisability is by Clausius and Mossotti's relation. A single permittivity is a mean over directions, and the single index and the reflectance follow from the mean electronic permittivity. The principal indices are listed lowest first, and the birefringence is their spread.", "Tensors have x along a and y in the plane of a and b, and a Born tensor is that of the atom at its site's listed position, with a row for each direction of the field. An element's sites are numbered in the structure's order.", "The structure's stability wasn't tested in HSE06.", "The remaining notes are on the crystal's structure and ground state.", "In our tests on oxides of divalent Mn or Ni, the gap in r²SCAN with a U was mostly too narrow, by up to 1.8 eV.", "r²SCAN+U+rVV10 can choose the wrong magnetic order, or give one to a crystal that really has none."], "caution": "The crystal's structure or ground state is in some doubt; see the notes after the results.", "structure": {"cell": {"a": 8.693, "b": 13.301, "c": 6.556, "beta": 98.76}, "sites": [["Ni", "4c", 0.25, 0.25, 0], ["H", "8f", 0.0992, 0.2491, 0.616], ["H", "8f", 0.138, 0.1273, 0.2426], ["H", "8f", 0.1477, 0.0664, 0.0445], ["H", "8f", 0.2054, 0.1525, 0.6265], ["C", "8f", 0.0259, 0.4242, 0.9954], ["C", "8f", 0.1169, 0.4824, 0.5043], ["O", "8f", 0.0513, 0.3318, 0.9892], ["O", "8f", 0.1182, 0.133, 0.0932], ["O", "8f", 0.1888, 0.2156, 0.6962], ["O", "8f", 0.2572, 0.4598, 0.508]], "relaxed_in": "r²SCAN+U+rVV10 (U = 2.4 eV on Ni)", "starting_structure": "a measured one from the Crystallography Open Database"}, "values": {"electronic_permittivity": 2.64, "refractive_index": 1.62, "principal_refractive_indices": [1.467, 1.659, 1.736], "birefringence": 0.269, "reflectance_below_the_gap": 0.057, "electronic_polarisability_Å3_per_formula_unit": 15.8, "electronic_permittivity_tensor": [[2.75, 0, -0.02], [0, 3.01, 0], [-0.02, 0, 2.15]], "born_charges_e": [{"site": "Ni", "mean": 2.08, "tensor": [[1.84, -0.46, -0.03], [-0.76, 2.45, -0.15], [-0.01, -0.06, 1.96]]}, {"site": "H1", "mean": 0.67, "tensor": [[0.7, -0.28, 0.19], [-0.54, 0.88, -0.3], [0.23, -0.26, 0.44]]}, {"site": "H2", "mean": 0.52, "tensor": [[0.56, -0.15, 0.11], [-0.09, 0.41, -0.13], [0.02, -0.04, 0.58]]}, {"site": "H3", "mean": 0.65, "tensor": [[0.73, -0.61, -0.14], [-0.33, 0.86, 0.24], [-0.07, 0.2, 0.36]]}, {"site": "H4", "mean": 0.66, "tensor": [[0.55, -0.55, -0.27], [-0.29, 0.97, 0.32], [-0.16, 0.3, 0.45]]}, {"site": "C1", "mean": 0.91, "tensor": [[-0.67, -1.04, -0.06], [-0.79, 3.21, 0.07], [-0.07, 0.26, 0.18]]}, {"site": "C2", "mean": 0.76, "tensor": [[2.81, -0.94, 0.07], [-0.97, -0.7, 0.01], [-0.02, 0.1, 0.15]]}, {"site": "O1", "mean": -1.54, "tensor": [[-0.9, 0.75, -0.07], [0.57, -3.19, -0.17], [-0.06, -0.29, -0.53]]}, {"site": "O2", "mean": -1.02, "tensor": [[-1.1, 0.27, 0.1], [0.04, -1.19, 0.02], [0.12, -0.01, -0.79]]}, {"site": "O3", "mean": -1.14, "tensor": [[-0.95, 0.46, 0.03], [0.5, -1.34, -0.01], [-0.05, -0.1, -1.12]]}, {"site": "O4", "mean": -1.51, "tensor": [[-2.66, 0.53, 0.06], [0.53, -1.15, 0], [0.08, 0.01, -0.71]]}]}, "ground_state": {"method": "r²SCAN+U+rVV10", "program": "dft", "energy_above_hull_meV_per_atom": 147, "magnetic_order": "antiferromagnetic", "kind_of_order_is_decided_in_this_method": false}, "notes_on_the_results": {"notes": ["The remaining notes are on the crystal's structure and ground state.", "The magnetic order is undecided, since the lowest states are too close to rank with confidence."]}, "run_times": {"this_property": ["HSE06 single point (42 atoms, 12 k-points, spin-polarised): 55 s on 16 vCPUs (Intel Xeon).", "HSE06 DFPT permittivity and Born charges with their ground state (42 atoms, 12 k-points, further k-points of its own for the field's response, spin-polarised): 11 min on 32 vCPUs (Intel Xeon).", "Together these used 6.1 vCPU-hours."]}}